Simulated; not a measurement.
{"formula": "K4(O2)3", "space_group": "Cc", "property": "Bader charges", "method": {"name": "r²SCAN, with Bader's analysis of the density", "program": "our DFT code", "known_error": "In our tests on over 100 crystals, our DFT code's and VASP's mean charges of an element differed by 0.01 e in the median, and by about 0.3 e at most, in perchlorates, where our DFT code's match a calculation with all the electrons."}, "notes": ["Sites are numbered by element in the order of the structure's list, and are given only where an element's atoms differ by 0.05 e or more.", "A Bader charge is not an oxidation state: in a salt it's usually smaller, and in an alloy it also counts how the atoms share the space.", "Our own script averages the atoms' charges, and gives any maximum of the density on a bond between two like atoms of a non-metal or metalloid to those atoms.", "Electrons between the atoms, as in an electride, count as an atom's unless the density has a maximum there.", "The remaining notes are on the crystal's structure and ground state.", "r²SCAN can give a metal moments that are too large, or that the real one lacks, and can choose the wrong order."], "caution": "The crystal's structure or ground state is in some doubt; see the notes after the results.", "values": {"mean_charges_e": {"K": 0.85, "O": -0.57}, "charges_of_unlike_sites_e": {"O1": -0.57, "O2": -0.6, "O3": -0.54, "O4": -0.58, "O5": -0.57, "O6": -0.55}, "mean_basin_volumes_Å3": {"K": 19.0, "O": 15.3}}, "structure": {"cell": {"a": 8.799, "b": 12.136, "c": 7.462, "beta": 122.61}, "sites": [["K", "4a", 0, 0.0006, 0], ["K", "4a", 0.0478, 0.446, 0.8857], ["K", "4a", 0.1421, 0.2497, 0.2805], ["K", "4a", 0.3096, 0.1978, 0.8959], ["O", "4a", 0.1606, 0.3651, 0.6199], ["O", "4a", 0.2602, 0.0309, 0.4153], ["O", "4a", 0.3316, 0.3624, 0.6558], ["O", "4a", 0.3644, 0.3569, 0.1786], ["O", "4a", 0.3656, 0.1024, 0.5834], ["O", "4a", 0.4758, 0.2844, 0.3403]], "relaxed_in": "r²SCAN", "starting_structure": "a calculated one, made by putting other elements into a structure from the Materials Project or the Crystallography Open Database and relaxing it with the learned potential PET-OMat"}, "ground_state": {"method": "r²SCAN", "program": "our DFT code", "energy_above_hull_meV_per_atom": 0, "magnetic_order": "ferromagnetic", "kind_of_order_is_decided_in_this_method": false}, "notes_on_the_results": {"notes": ["The remaining notes are on the crystal's structure and ground state.", "The crystal's relaxation began in space group I-43d with 20 atoms in the primitive cell, and didn't keep that symmetry.", "The magnetic order is undecided, since the lowest states are too close to rank with confidence.", "The crystal's O₂ or O₃ groups have unpaired electrons, which r²SCAN spreads into a band. The superoxides of K, Rb and Cs are really insulators (Kováčik et al., 2012, arXiv:1206.1423), and this crystal may well be one too."]}, "run_times": {"this_property": ["Our DFT code, r²SCAN single point with Bader charges (40 atoms, 128 k-points, spin-polarised): 5.3 min on 16 vCPUs (AMD EPYC)."]}}